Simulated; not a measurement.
{"material": "amorphous Ta₉₃Hf₇ oxide", "family": "amorphous high-κ oxides", "design": {"base": "Ta", "second": "Hf", "second_percent": 7, "third": null, "third_percent": 0, "fourth": null, "fourth_percent": 0, "nitrogen": 0}, "nominal_atomic_percent": {"Hf": 2.02, "O": 71.14, "Ta": 26.84}, "method": "One cell of this glass, which learned potentials quenched from the melt and DFT then relaxed. One cell's values scatter about the glass's. Springs kept the hot anions from pairing. So fast a quench leaves more disorder than a real glass has, and the composition may really crystallise or unmix. VASP then calculated the cells in r²SCAN+rVV10 at one k-point, without spin. A cell counts as relaxed if no force is over 0.15 eV/Å. A learned potential proposes how the ions follow a strain or a field, and directions in which it slides are pinned. That can leave one cell's modulus a fifth too high. The moduli are Voigt's averages, an upper bound. Neighbours are counted within 1.32 times the cation's usual distance to its three nearest anions, and their means are over the cations. The mean bond length averages each kind of bond's median. The formation energy is from the elements' crystals and molecules, whose runs had their own cutoff and k-meshes, with no correction. The electrons' responses are plain r²SCAN's. The spectrum is of independent electrons on a finer mesh, with the empty bands raised by HSE06's shift. Tauc's line is fitted where α is 30,000 to 200,000 per cm, and no gap is given where it ends well below the cells' lowest transitions. The index is at 633 nm, from ε∞ in a finite field, with that spectrum's dispersion.", "check_against_measurements": {"summary": "Against measurements on dense films and bulk glasses of oxides and oxynitrides, this method's mean error, and its root-mean-square error in a change, were: density 1% low and 5% (45 cases); Young's modulus 18% low and 21% (29 cases); index 1% high and 3% (34 cases); dielectric constant κ 3% low and 37% (76 cases); Tauc gap 13% low and 23% (31 cases, and 1 with no value). Over amorphous materials of all sorts, they were 1% high and 2% for 50 bond lengths, and 1% high and 13% for 53 coordination numbers. No formation energy or thermal conductivity was compared.", "properties": {"density": {"bar": "met", "least_change_taken_as_resolved": "12%"}, "Young's modulus": {"bar": "missed, with an error in a change of 21% (23% among films), against a bar of 11% and 64% for predicting no change", "least_change_taken_as_resolved": "26%"}, "refractive index": {"bar": "missed, with an error in a change of 4.1% among films, against a bar of 3.5% and 19% for predicting no change", "least_change_taken_as_resolved": "7%"}, "dielectric constant κ": {"bar": "missed, with an error in a change of 37% (45% among films), against a bar of 15% and 90% for predicting no change", "least_change_taken_as_resolved": "57%"}, "Tauc gap": {"bar": "missed, with an error in a change of 23%, against a bar of 9% and 39% for predicting no change", "least_change_taken_as_resolved": "26%"}, "mean bond length": {"bar": "missed, with an error in a change of 2.7% among films, against a bar of 2% and 22% for predicting no change", "least_change_taken_as_resolved": "4%"}, "mean coordination number": {"bar": "missed, with an error in a change of 13% (15% among films), against a bar of 10% and 69% for predicting no change", "least_change_taken_as_resolved": "17%"}}}, "atoms_in_the_cell": {"Hf": 2, "O": 69, "Ta": 26}, "density_g_per_cm3": 7.764, "youngs_modulus_gpa": 117.467, "mean_coordination": 5.786, "mean_bond_length_angstrom": 1.978, "formation_energy_ev_per_atom": -3.068, "static_dielectric_constant": 21.678, "refractive_index": 2.127, "tauc_gap_ev": 4.711, "bulk_modulus_gpa": 82.927, "shear_modulus_gpa": 46.469, "electronic_dielectric_constant": 4.337, "hse06_gap_between_levels_at_gamma_ev": 4.365, "failures": [], "structure_from_the_learned_potential": {"cubic_cell_side_angstrom": 11.054, "positions_angstrom": {"Hf": [[2.601, 0.668, 8.521], [1.014, 2.111, 10.808]], "O": [[8.001, 0.342, 1.563], [4.935, 10.195, 4.934], [3.692, 7.983, 6.291], [10.999, 8.603, 5.128], [2.79, 1.197, 3.978], [4.65, 2.682, 0.777], [2.102, 2.221, 1.402], [4.05, 5.541, 1.307], [2.454, 9.286, 4.221], [3.799, 7.276, 8.929], [3.81, 6.899, 3.324], [6.002, 7.36, 4.887], [10.643, 3.608, 10.567], [0.772, 9.893, 7.841], [7.761, 7.306, 9.532], [5.953, 8.815, 7.64], [8.762, 3.01, 1.41], [8.523, 1.286, 10.115], [9.745, 8.456, 7.848], [6.082, 6.343, 0.17], [3.536, 10.501, 7.064], [1.917, 3.642, 4.898], [2.665, 4.69, 7.656], [6.717, 3.578, 10.351], [5.047, 9.007, 2.708], [0.277, 1.408, 8.833], [9.073, 7.107, 4.035], [0.447, 11.041, 5.246], [10.383, 7.149, 10.318], [4.194, 5.377, 5.383], [1.253, 5.985, 4.17], [7.285, 6.512, 6.974], [8.743, 5.182, 10.66], [6.895, 7.279, 2.2], [8.888, 3.231, 8.492], [3.985, 8.325, 0.524], [2.306, 1.491, 6.56], [5.054, 1.973, 5.737], [10.623, 1.176, 0.829], [8.292, 8.974, 5.936], [2.388, 2.648, 9.342], [3.999, 0.025, 1.36], [1.621, 9.983, 1.828], [7.709, 9.896, 8.962], [4.275, 4.556, 9.846], [10.159, 10.542, 3.034], [3.79, 3.64, 3.118], [5.543, 1.174, 2.892], [8.307, 2.028, 3.724], [9.343, 0.25, 6.995], [9.434, 6.326, 1.554], [0.198, 7.937, 2.618], [1.91, 0.296, 10.461], [0.492, 5.175, 1.805], [5.496, 4.303, 7.368], [6.287, 10.335, 0.25], [8.355, 8.77, 0.561], [1.438, 5.508, 10.387], [10.759, 2.594, 6.272], [3.677, 10.034, 9.446], [7.375, 9.776, 3.369], [1.603, 8.64, 10.439], [7.013, 4.486, 4.774], [6.578, 4.34, 2.008], [11.023, 2.011, 3.48], [10.077, 9.978, 10.206], [1.049, 7.17, 8.167], [4.406, 1.641, 8.426], [9.574, 4.6, 3.655]], "Ta": [[9.591, 1.175, 2.346], [7.637, 8.223, 4.338], [7.795, 8.185, 7.94], [4.182, 8.88, 7.955], [9.934, 1.86, 7.757], [3.73, 1.866, 2.228], [2.956, 5.005, 4.078], [6.122, 10.632, 2.113], [1.029, 1.964, 5.006], [10.703, 5.453, 0.139], [6.057, 5.461, 6.0], [4.015, 3.469, 8.382], [0.648, 9.518, 3.463], [4.95, 7.22, 1.663], [8.169, 10.504, 10.634], [2.32, 6.105, 8.854], [10.508, 9.797, 6.468], [0.057, 8.668, 9.408], [2.794, 9.879, 0.351], [8.506, 3.214, 10.448], [7.954, 6.984, 0.467], [4.106, 8.522, 4.518], [3.913, 0.689, 5.527], [10.666, 6.191, 3.241], [7.991, 3.745, 3.185], [5.351, 4.384, 0.497]]}}, "structure_relaxed_by_dft": {"cubic_cell_side_angstrom": 10.966, "positions_angstrom": {"Hf": [[2.432, 0.547, 8.479], [1.082, 2.193, 10.718]], "O": [[7.931, 0.421, 1.394], [4.92, 10.24, 4.924], [3.623, 7.891, 6.229], [10.916, 8.481, 5.075], [2.798, 1.204, 4.026], [4.543, 2.689, 0.747], [2.068, 2.25, 1.466], [3.95, 5.499, 1.242], [2.441, 9.271, 4.214], [3.966, 7.064, 8.867], [3.777, 6.85, 3.333], [5.949, 7.355, 4.871], [10.541, 3.574, 10.461], [0.803, 9.801, 7.789], [7.663, 7.254, 9.445], [5.882, 8.738, 7.542], [8.693, 2.987, 1.341], [8.62, 1.287, 9.766], [9.714, 8.319, 7.784], [6.006, 6.306, 0.141], [3.472, 10.391, 7.004], [1.861, 3.61, 4.911], [2.681, 4.517, 7.484], [6.601, 3.466, 10.182], [5.029, 8.946, 2.719], [0.292, 1.347, 8.799], [8.979, 7.097, 3.965], [0.384, 10.931, 5.155], [10.304, 7.012, 10.129], [4.178, 5.354, 5.435], [1.229, 5.974, 4.231], [7.346, 6.49, 6.858], [8.642, 5.145, 10.577], [6.85, 7.238, 2.191], [8.826, 3.354, 8.385], [3.98, 8.277, 0.533], [2.16, 1.404, 6.557], [4.624, 2.295, 6.123], [10.569, 1.189, 0.761], [8.277, 8.959, 5.853], [2.372, 2.595, 9.174], [4.017, 0.039, 1.414], [1.626, 10.016, 1.89], [7.665, 9.839, 8.863], [4.179, 4.465, 9.593], [10.013, 10.453, 2.95], [3.784, 3.655, 3.162], [5.564, 1.281, 2.86], [8.217, 1.999, 3.64], [9.245, 0.201, 6.97], [9.391, 6.302, 1.516], [0.234, 7.889, 2.561], [1.915, 0.336, 10.465], [0.535, 5.145, 1.822], [5.624, 4.297, 7.407], [6.242, 10.23, 0.189], [8.336, 8.714, 0.539], [1.486, 5.334, 10.318], [10.565, 2.486, 6.303], [3.48, 9.812, 9.371], [7.346, 9.781, 3.269], [1.5, 8.547, 10.617], [6.898, 4.409, 4.704], [6.488, 4.322, 1.883], [10.928, 2.025, 3.433], [10.036, 9.859, 10.067], [1.312, 7.107, 8.24], [4.344, 1.432, 8.534], [9.438, 4.597, 3.572]], "Ta": [[9.542, 1.216, 2.289], [7.55, 8.212, 4.245], [7.743, 8.147, 7.857], [4.11, 8.698, 7.9], [9.739, 1.77, 7.876], [3.713, 1.902, 2.271], [2.921, 5.0, 4.136], [6.07, 10.613, 2.029], [0.909, 1.972, 5.046], [10.654, 5.394, 0.138], [6.056, 5.417, 5.992], [4.062, 3.208, 8.065], [0.614, 9.487, 3.441], [4.898, 7.148, 1.661], [8.201, 10.43, 10.537], [2.51, 5.829, 8.82], [10.38, 9.668, 6.408], [0.17, 8.525, 9.316], [2.77, 9.819, 0.392], [8.413, 3.229, 10.301], [7.889, 6.928, 0.445], [4.092, 8.523, 4.482], [3.839, 0.742, 5.596], [10.588, 6.171, 3.229], [7.856, 3.721, 3.1], [5.224, 4.371, 0.331]]}}, "run_times": ["melt and quench on the learned potential PET-MAD-S 1.6 (with VASP's single points, to correct its pressure), 6 runs (97 atoms): 2,884 to 7,104 s each on 4 vCPUs (AMD EPYC, Intel Xeon).", "r²SCAN+rVV10 relaxation in VASP, 6 runs (97 atoms): 416 to 1,579 s each on 16 vCPUs (AMD EPYC, Intel Xeon).", "r²SCAN response to a field in VASP, 4 runs (97 atoms): 1,518 to 3,683 s each on 16 vCPUs (AMD EPYC).", "r²SCAN+rVV10 force constants in VASP, 4 runs (97 atoms): 563 to 816 s each on 16 vCPUs (AMD EPYC).", "r²SCAN+rVV10 elastic constants in VASP, with no result: 801 s on 16 vCPUs (Intel Xeon).", "HSE06 levels in VASP, 4 runs (97 atoms): 226 to 319 s each on 16 vCPUs (AMD EPYC, Intel Xeon).", "r²SCAN optical spectrum in VASP, 4 runs (97 atoms): 452 to 949 s each on 16 vCPUs (AMD EPYC, Intel Xeon).", "r²SCAN+rVV10 elastic constants in VASP, 5 runs (97 atoms): 601 to 1,226 s each on 16 vCPUs (AMD EPYC)."]}